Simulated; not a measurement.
{"formula": "FeGeAsO", "space_group": "Pmc2_1", "property": "magnetic ground state among collinear orders", "method": {"name": "r²SCAN", "program": "dft", "known_error": "On metals of V to Ni other than oxides and halides in our tests, it told rightly whether a magnet has a net moment or is an antiferromagnet in 82 of 96, made strong magnets' net moments 14% too large on average, and gave moments to 13 of 22 that have no magnetic order. Its competing phases and elements may have used any of our builds. Put on one zero, their energies agreed within 0.13 meV per atom in nine of ten, but about one magnetic run in fifty ended in another state."}, "notes": ["The moments are spins alone, and a site's is that within a sphere whose radius is about 0.4 of its atom's shortest bond.", "Plain r²SCAN's moments in the antiferromagnetic metals that we tested were about right where the measured ones are large, but 1 to 2 μB too high where those are about 2 μB or less. Plain r²SCAN also gives moments, small or large, to many metals that have no magnetic order."], "caution": "Some of these results are doubtful; see the notes after them.", "structure": {"cell": {"a": 3.892, "b": 5.976, "c": 5.807}, "sites": [["Fe", "2a", 0, 0.1368, 0], ["Ge", "2b", 0.5, 0.2805, 0.3945], ["As", "2b", 0.5, 0.3018, 0.8279], ["O", "2a", 0, 0.169, 0.344]], "relaxed_in": "r²SCAN", "starting_structure": "a calculated one from the Open Quantum Materials Database"}, "values": {"magnetic_order": "antiferromagnetic", "kind_of_order_is_decided_in_this_method": true, "net_moment_μB_per_formula_unit": 0.0, "site_moments_μB": {"Fe": [3.08, -3.08]}, "list_of_orders": [{"order": "spins opposed in all of the Fe–Fe pairs at 3.42 Å, all at 3.88 Å, none at 5.11 Å and half at 5.91 Å", "energy_meV_per_magnetic_atom": -208}, {"order": "the ground state's order (spins opposed in all of the Fe–Fe pairs at 3.42 Å, all at 3.88 Å, all at 5.11 Å and none at 5.91 Å)", "energy_meV_per_magnetic_atom": -204}, {"order": "spins opposed in half of the Fe–Fe pairs at 3.42 Å, all at 3.88 Å, half at 5.11 Å and 3/4 at 5.91 Å", "energy_meV_per_magnetic_atom": -189}, {"order": "spins opposed in half of the Fe–Fe pairs at 3.42 Å, all at 3.88 Å, half at 5.11 Å and half at 5.91 Å", "energy_meV_per_magnetic_atom": -188}, {"order": "parallel spins", "energy_meV_per_magnetic_atom": 0}]}, "ground_state": {"method": "r²SCAN", "program": "dft", "energy_above_hull_meV_per_atom": 398}, "notes_on_the_results": {"notes": ["By their coarse meshes of k-points, the list's energies can be several meV off.", "Started from a learned potential's guess instead, DFT relaxes the crystal into another form, with space group Pmc2_1 and 16.50 Å³ per atom, which is 16 meV per atom lower, and which the energy above the hull doesn't count. That form is antiferromagnetic, with moments of up to 3.00 μB within atomic spheres.", "Spins are opposed in all of the Fe–Fe pairs at 3.33 Å and in all at 3.89 Å. The spins form alternating (102) layers, 2.3 Å apart.", "This is the lowest state found from 14 collinear starts. The list's distances and energies, per Fe, are from rougher runs with fewer k-points, on the structure relaxed from parallel spins. With the two compared states relaxed and with the full k-points, this state lies 224 meV per Fe below parallel spins. The order that is lowest in the list ends 1.3 meV per Fe above this one. The list leaves out further states, from −186 up."]}}